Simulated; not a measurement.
{"formula": "Pb2CeF8", "space_group": "C2/m", "property": "orbital make-up of the electronic states", "method": {"name": "r²SCAN+rVV10, with Löwdin's projections of the states", "program": "our DFT code", "known_error": "In our tests on 61 crystals, our DFT code and VASP agreed within 0.05 eV on a centre and 1 point on a share nine times in ten, but another choice of orbitals often changes a share by 10 to 60% of itself, and typically moves a centre by 0.1 eV, or by 0.3 for an early metal's d and 0.7 for a metal's p."}, "notes": ["Our DFT code projects the states on free atoms' orbitals, made orthogonal by Löwdin's method, and our own script averages over energy, so counts and shares are approximate.", "A shell's centre is the mean energy of the middle 80% of its filled states, over all its element's atoms, and its marks are the means around their 10% and 90% points. Its count includes its share of the bonds, so a formally empty shell has one too.", "What a shell has below the lowest energy that is counted, as in the 2s bands of N, O and F, is left out, so its count can be short.", "Energies are from the valence-band top, and states are counted down to −12 eV, or −17 for Pb 6s. A shell may have gaps between its marks, so its centre is a mean and needn't be a level. Weight in a distant band can pull a mark far out, and the centre too.", "The shares of the highest filled and the lowest empty state are means over any states that are degenerate with them. Those within 0.3 eV can differ, since a flatter band nearby can outweigh that state.", "The rest of the states lies in shells that aren't named, such as most elements' outer s, or in no orbital, as between the atoms. Most metals' empty p shells aren't projected on, so their neighbours' counts and shares take in part of that weight.", "The d shell of Ce is wide enough to take in part of the neighbours' states, so its weight in the filled states can be too high.", "These states are calculated without spin–orbit coupling, which would split Ce 4f and Pb 6p."], "caution": "The crystal's structure or ground state is in some doubt; see the notes after the results.", "structure": {"cell": {"a": 14.485, "b": 4.054, "c": 5.678, "beta": 110.78}, "sites": [["Pb", "4i", 0.3192, 0, 0.3252], ["Ce", "2a", 0, 0, 0], ["F", "4i", 0.094, 0, 0.3999], ["F", "4i", 0.1459, 0, 0.9539], ["F", "4i", 0.2851, 0, 0.6996], ["F", "4i", 0.4835, 0, 0.1973]], "relaxed_in": "r²SCAN+rVV10", "starting_structure": "a calculated one from the Alexandria database"}, "values": {"filled_shells": {"Pb 6s": {"electrons_per_atom": 1.9, "centre_eV": -4.0, "lower_mark_eV": -6.3, "upper_mark_eV": -0.2}, "Pb 6p": {"electrons_per_atom": 0.7, "centre_eV": -3.4, "lower_mark_eV": -4.3, "upper_mark_eV": -1.5}, "Ce 5d": {"electrons_per_atom": 1.1, "centre_eV": -3.94, "lower_mark_eV": -4.7, "upper_mark_eV": -2.6}, "Ce 4f": {"electrons_per_atom": 0.8, "centre_eV": -2.51, "lower_mark_eV": -3.8, "upper_mark_eV": -0.8}, "F 2p": {"electrons_per_atom": 5.5, "centre_eV": -2.69, "lower_mark_eV": -4.3, "upper_mark_eV": -1.4}}, "shares_within_0.3_eV_of_the_valence_band_top_percent": {"F 2p": 58, "Pb 6s": 35, "Pb 6p": 3, "Ce 4f": 2, "Ce 5d": 1, "the rest": 1}, "shares_within_0.3_eV_of_the_conduction_band_bottom_percent": {"Ce 4f": 96, "F 2p": 4}, "shares_of_the_highest_filled_state_percent": {"F 2p": 59, "Pb 6s": 37, "Pb 6p": 2, "Ce 4f": 1, "the rest": 1}, "shares_of_the_lowest_empty_state_percent": {"Ce 4f": 99}}, "ground_state": {"method": "r²SCAN+rVV10", "program": "our DFT code", "energy_above_hull_meV_per_atom": 0, "magnetic_order": "none"}, "notes_on_the_results": {"notes": ["The remaining notes are on the crystal's structure and ground state.", "Spin–orbit coupling narrows the gap in r²SCAN+rVV10 little, if at all. In our tests on such compounds of Pb, Bi or Po, that gap was typically 20 to 30% narrower than HSE06's, which may itself be too wide."]}, "run_times": {"this_property": ["Our DFT code, r²SCAN+rVV10 single point with density of states (11 atoms, 245 k-points, 2,156-point k-mesh for the density of states): 59 s on 16 vCPUs (Intel Xeon)."]}}